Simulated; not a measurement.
{"formula": "Sr2Au3In4Bi", "space_group": "P-4m2", "property": "optical response and colour of a metal", "method": {"name": "r²SCAN", "program": "dft", "known_error": "In our tests on 21 metals, its reflectance near 633 nm missed the measured one by 4 percentage points in the median, but by 19 to 28 in copper, TiN and AuAl₂, and in an earlier test by 38 in VN."}, "notes": ["The spectrum is that of independent particles, without local fields or spin–orbit coupling. The free electrons' damping isn't calculated, but taken as 0.1 eV. The transitions between bands are smeared by 0.1 eV, and their lifetimes, which would smooth peaks and dips, are left out.", "A reflectance is a flat surface's at normal incidence, and the colour is that of its mirror reflection in daylight. They and ε are means over polarisations. The film is free-standing and has that mean ε, and the sunlight is AM1.5G. The sphere is far smaller than the wavelength, and a value for a range is a mean over photon energy.", "r²SCAN puts the filled d bands of Au too high, so any transitions from them begin too low, in a true metal by some tenths of an eV.", "The lowest plasmon is taken as the first energy at which ε₁ rises through zero with an ε₂ under 2, or under 5 if that zero is sharp. The strongest peak of energy loss can lie far higher. Over 8 eV ε₁ often grazes zero, so the plasmon can be many eV wide, and another zero could have counted. Its energy hasn't been tested against measurement."], "values": {"unscreened_plasma_energy_of_free_electrons_eV": 4.04, "least_unscreened_plasma_energy_over_polarisations_eV": 2.85, "polarisation_of_plasmon_and_onset": "across c", "lowest_plasmon_eV": 11.13, "interband_onset_eV": null, "reflectance_percent": {"450 nm": 55, "550 nm": 56, "633 nm": 60, "650 nm": 62}, "permittivity_at_633_nm": {"ε1": -6.9, "ε2": 16}, "interband_ε2": {"0.5 eV": 70, "0.75 eV": 68, "1 eV": 42, "1.25 eV": 28, "1.5 eV": 22, "2 eV": 16, "3 eV": 12, "5 eV": 4.8}, "plasmonic_quality_−ε1/ε2_at_633_nm": 0.42, "colour_CIELAB": {"L*": 80, "a*": 2, "b*": 1, "C*": 2}, "sunlight_absorbed_by_an_opaque_piece_percent": 36, "daylight_through_a_10_nm_film_percent": 27, "width_of_hyperbolic_range_eV": 0.0, "absorption_of_a_small_sphere_in_water_um2_per_um3": {"400 to 700 nm": 18, "700 to 1350 nm": 5.1}, "mean_interband_ε2_from_800_to_2500_nm": 45}, "structure": {"cell": {"a": 4.702, "c": 11.973}, "sites": [["Sr", "2g", 0, 0.5, 0.2612], ["Au", "1a", 0, 0, 0], ["Au", "2g", 0, 0.5, 0.6274], ["In", "1c", 0.5, 0.5, 0.5], ["In", "1d", 0, 0, 0.5], ["In", "2g", 0, 0.5, 0.851], ["Bi", "1b", 0.5, 0.5, 0]], "relaxed_in": "r²SCAN", "starting_structure": "a calculated one from the Alexandria database"}, "ground_state": {"method": "r²SCAN", "program": "dft", "energy_above_hull_meV_per_atom": 81, "magnetic_order": "none"}, "notes_on_the_results": {"notes": ["The free electrons' plasma energy is 4.04 eV (4.5 across c and 2.8 along c). The plasmon is given for light polarised across c, where the crystal conducts best. With the transitions between bands, the lowest plasmon lies at 11.13 eV, where that polarisation's ε₁ rises through zero and ε₂, with the free electrons' part, is 0.80.", "For light polarised across c, the ε₂ of the transitions between bands is already over 1 at 0.3 eV, the lowest energy that is looked at, so no onset is given. A clear window, in which it stays under 1 just above the plasmon, is looked for only where the plasmon lies under 5 eV.", "At 633 nm, by axis, ε is −9.4 + 16i across c and −1.9 + 17i along c. Depending on the polarisation, it reflects 64% across c and 53% along c, a contrast of 11 points.", "The absorption of a small sphere of it in water has no strong, clear peak between 0.5 and 5 eV, but rises to 104 μm² per μm³ by 5 eV. The sphere's plasmon needs ε₁ near −3.5 and a small ε₂.", "From 0.41 eV to 0.71 eV, ε₁ is negative for one polarisation and positive for another. But to count as hyperbolic it has to be larger in size than ε₂ in both, and no such range is 0.05 eV wide. Within that stretch it comes nearest at 0.60 eV, where ε is −28 + 67i across c and 14 + 86i along c."]}, "run_times": {"this_property": ["r²SCAN single point with independent-particle optics (10 atoms, 256 k-points, 128-point k-mesh for the optics, 157 bands, k·p interpolation between the k-points): 2.2 min on 4 vCPUs (AMD EPYC)."]}}